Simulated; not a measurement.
{"formula": "EuBi2S4", "space_group": "Pnma", "property": "relaxed structure and formation energy", "method": {"name": "r²SCAN", "program": "dft", "known_error": "On compounds other than oxides and halides in our tests, it missed measured formation enthalpies by 0.06 eV per atom and volumes by 1.6% on average. Its competing phases and elements may have used any of our builds. Put on one zero, their energies agreed within 0.13 meV per atom in nine of ten, but about one magnetic run in fifty ended in another state."}, "notes": ["DFT took every step of the relaxation. No distortion of lower symmetry was looked for, except any that an order of spins or orbitals brings, so the crystal may be unstable against one.", "The values with spin–orbit coupling rest on a further run, with no atom moved and the spins started along c. All the others leave it out. In our tests on four compounds of Pb, formation energies lay 0.12 eV per atom below measured enthalpies on average without the coupling, and 0.03 below with it.", "The hull is built from a list of measured and predicted phases of these elements, in the same method. Most of those were relaxed by a learned potential and then loosely by DFT, which in a few left the potential's cell as it was.", "Without spin–orbit coupling, which lowers free atoms of Tl, Pb, Bi and Po, the cohesive energy is too high.", "A label such as Bi1 counts that element's sites, in the structure's order.", "r²SCAN can make the volume of a compound of divalent Eu 5% too small.", "r²SCAN can choose the wrong magnetic order, or give one to a crystal that really has none."], "caution": "Some of these results are doubtful; see the notes after them.", "values": {"formation_energy_eV_per_atom": -1.002, "energy_above_hull_meV_per_atom": 20, "cohesive_energy_eV_per_atom": 3.65, "band_gap_eV": 0.07, "gap_is_direct": true, "least_direct_gap_eV": 0.07, "density_g_per_cm3": 6.69, "volume_Å3_per_atom": 24.77, "magnetic_order": "ferromagnetic", "kind_of_order_is_decided_in_this_method": false, "net_moment_μB_per_formula_unit": 7.0, "formation_energy_with_spin_orbit_eV_per_atom": -0.917, "band_gap_with_spin_orbit_eV": 0.0, "dimensions_of_bonding": 3, "is_polar": false, "nearest_neighbours_Å": {"Bi–S": 2.63, "Eu–S": 2.98}, "neighbours": {"Eu": "8 S (7 at 2.98 to 3.07 and 1 at 3.49 Å)", "Bi1": "7 S at 2.78 to 3.03 Å", "Bi2": "6 S at 2.63 to 3.12 Å", "S1": "4 Bi (1 at 2.94, 2 at 3.00 and 1 at 3.12 Å) and 2 Eu at 3.07 Å", "S2": "3 Bi (1 at 2.63 and 2 at 2.96 Å) and 2 Eu at 2.98 Å", "S3": "3 Bi (1 at 2.78 and 2 at 2.82 Å) and 2 Eu at 3.04 Å", "S4": "3 Bi (2 at 2.70 and 1 at 3.03 Å, the nearest two 98° apart) and 2 Eu at 3.07 and 3.49 Å"}, "lowest_mixture_of_other_formulas": [{"formula": "Eu2BiS4", "space_group": "Pnma", "share_of_atoms": 0.5, "formation_energy_eV_per_atom": -1.638, "structure_is_from": "the Materials Project"}, {"formula": "Bi2S3", "space_group": "Pnma", "share_of_atoms": 0.476, "formation_energy_eV_per_atom": -0.427, "structure_is_from": "the Materials Project"}, {"formula": "Bi", "share_of_atoms": 0.024}], "energy_above_that_mixture_meV_per_atom": 20}, "structure": {"cell": {"a": 11.653, "b": 4.082, "c": 14.579}, "sites": [["Eu", "4c", 0.2319, 0.25, 0.1533], ["Bi", "4c", 0.3878, 0.25, 0.405], ["Bi", "4c", 0.4356, 0.25, 0.8916], ["S", "4c", 0.1755, 0.25, 0.514], ["S", "4c", 0.2409, 0.25, 0.8005], ["S", "4c", 0.4448, 0.25, 0.59], ["S", "4c", 0.4847, 0.25, 0.2118]], "relaxed_in": "r²SCAN", "before_relaxation": {"source": "a calculated one from the Materials Project", "space_group": "Pnma", "cell": {"a": 11.652, "b": 4.075, "c": 14.589}, "sites": [["Eu", "4c", 0.236, 0.25, 0.1527], ["Bi", "4c", 0.3939, 0.25, 0.3995], ["Bi", "4c", 0.4342, 0.25, 0.8926], ["S", "4c", 0.1688, 0.25, 0.5145], ["S", "4c", 0.2374, 0.25, 0.8008], ["S", "4c", 0.4411, 0.25, 0.5889], ["S", "4c", 0.4874, 0.25, 0.2137]]}}, "notes_on_the_results": {"notes": ["The lowest orders that were compared lie within 1 meV per magnetic atom of each other, so in this method the crystal would order only below about 10 K, if at all, unless other pairs of spins couple more strongly.", "Through its 8 S, Eu shares faces with 2 Eu and 2 Bi, edges with 7 Bi, and corners with 2 Eu and 6 Bi. Through its 7 S, Bi1 shares faces with 2 Eu, edges with 2 Eu and 6 Bi, and corners with 4 Eu and 3 Bi. Through its 6 S, Bi2 shares edges with 5 Eu and 6 Bi, and corners with 2 Eu and 3 Bi (Bi–S–Bi 130 to 174°).", "Started from a learned potential's guess instead, DFT ends with 28 of the 28 atoms over 0.15 Å from the places that are given, by up to 0.55 Å for Bi, in a cell that is strained by up to 3%. That is 29 meV lower for all 28 atoms together, though on another k-mesh.", "The formation energy is relative to distorted bcc Eu (antiferromagnetic in r²SCAN), rhombohedral Bi and orthorhombic S₈.", "Learned potentials relaxed some other structures of this formula and put them higher, and DFT didn't calculate them, so one may still be lower.", "The magnetic order is undecided, since the lowest states are too close to rank with confidence.", "The band gap is direct, at a point near k = (0.4, 0, 0). Both edges of the gap belong to the majority spin. The valence bands are as high at a point near k = (0.02, 0.2, 0.06), to within 0.01 eV. r²SCAN puts europium's filled 4f states too high, so the real gap may be much wider than r²SCAN's. Here k is in the reciprocal axes of the conventional cell.", "With spin–orbit coupling it has no gap, as the valence and conduction bands, of both spins together, overlap by at least 0.03 eV."]}, "run_times": {"relaxation_and_ground_state": ["The learned potential PET-OMat, first guess at the structure, which DFT may not use (28 atoms): 12 s on 4 vCPUs (Intel Xeon).", "r²SCAN single point, 2 runs (28 atoms, 12 k-points, spin-polarised): 65 to 66 s each on 4 vCPUs (AMD EPYC).", "r²SCAN single point, 35 runs (spin-polarised): from 13 s (28 atoms, 24 k-points, light settings) to 3.0 min (28 atoms, 144 k-points) on 16 vCPUs (AMD EPYC), summing to 28 min.", "r²SCAN relaxation, 3 runs (28 atoms, spin-polarised): from 39 s (12 k-points, 6 steps) to 87 s (24 k-points, 11 steps) on 16 vCPUs (AMD EPYC), summing to 3.0 min.", "r²SCAN single point with band energies, 3 runs (28 atoms, spin-polarised): from 43 s (48 k-points, bands at 17 k-points) to 1.9 min (144 k-points, bands at 86 k-points) on 16 vCPUs (AMD EPYC), summing to 3.9 min.", "r²SCAN+SOC single point with band energies (28 atoms, 48 k-points, bands at 17 k-points): 19 min on 16 vCPUs (AMD EPYC).", "Together these used 15 vCPU-hours."]}}